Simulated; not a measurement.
{"reaction": "PCl2(OiPr) → PCl2 + OiPr", "what": "Loss of OiPr from dichloro(isopropoxy)phosphine as a radical, in the gas", "ligands": {"OiPr": "isopropoxo"}, "about": "Each species is calculated as one uncharged molecule in vacuum, in its lowest form found, whatever its form in a real solid, liquid or vapour. Molecules are chosen to fill series, and some have never been made.", "series": ["Loss of OiPr from MCl2(OiPr) as a radical, in the gas", "Loss of X from PCl2X as a radical, in the gas", "Loss of OiPr from P(OiPr)Z2 as a radical, in the gas"], "method": {"program": "The DFT code, in Gaussian basis sets, with all electrons and scalar relativity (X2C).", "structures": "Shapes, conformers and spins were searched with the learned potential OrbMol-v2. The lowest few of each spin were then relaxed in PBE0-D3(BJ), which also gave the harmonic vibrations. That used x2c-TZVPPall on C and H, and the energies' basis on other atoms.", "energies": "Single points on those structures, each with a search for lower electronic states, in x2c-TZVPPall (quadruple zeta from K on) with added diffuse functions, and with no counterpoise correction. Open shells are unrestricted, and so is a singlet where that lowers it. Each species has the spin that is lowest in ωB97M-V, which is the main method. ωB97M(2) is a double hybrid.", "CCSD(T)": "On restricted Hartree–Fock orbitals, in x2c-TZVPPall, plus MP2's change on going to x2c-QZVPPall with added diffuse functions. Hf to Hg instead have cc-pwCVTZ-PP and cc-pwCVQZ-PP, with core potentials. The valence is correlated, with any shells just under it, and the rest is frozen. It isn't extrapolated to a complete basis.", "thermal_terms": "An ideal gas at 1 bar, of rigid rotors with PBE0-D3(BJ)'s unscaled harmonic vibrations. The entropy of modes under about 100 cm⁻¹ is damped by Grimme's formula. Only one conformer counts, so entropies and free energies of floppy molecules are rough. All the methods share these terms, and the spin–orbit shift.", "charges_and_bond_orders": "Intrinsic charges and spin populations come from the DFT code's own form of intrinsic atomic orbitals, and bond orders are Wiberg–Mayer indices in similar orbitals.", "spin_orbit_coupling": "Only degenerate radicals' first-order lowering is counted, from their PBE0 orbitals, or for a free atom from the DFT code's built-in PBE atom."}, "check_against_measurements": "This reaction counts as unchecked, as the check had too few cases like it. On 36 measured main-group bond enthalpies (nearly all to H, halogens or alkyls, and none of them to Ga or In), ωB97M-V is off by a mean of 10 kJ/mol (3.1%), and passes the marks that were set beforehand.", "check_of_the_search": "Of 139 random reactions that were searched again, with 2.5 times the effort and other random starts, 0 of 263 species and 2 of 32 saddles came out over 4 kJ/mol lower. The largest fall in a barrier was 41 kJ/mol (13%). The reaction enthalpies moved by a mean of 0.1 kJ/mol (0.04%). That leaves out 1 whose repeat hadn't ended.", "products_less_reactants": {"enthalpy_at_298_K_kJ_per_mol": {"ωB97M-V": 376.4, "PBE0-D3(BJ)": 353.0, "r²SCAN-D4": 347.1, "ωB97M(2)": 381.4, "CCSD(T)": 377.6}, "agreement": "The 5 values agree on its sign. They span 34 kJ/mol, or 9% of ωB97M-V's.", "its_parts_kJ_per_mol": {"ωB97M-V electronic energy": 388.9, "spin–orbit shift": 0.0, "PBE0-D3(BJ) zero-point energy": -14.2, "heating to 298 K": 1.7}, "PBE0-D3(BJ)_entropy_at_298_K_J_per_mol_K": 192, "ωB97M-V_Gibbs_energy_at_1_bar_kJ_per_mol": {"298 K": 319, "500 K": 279, "700 K": 239}, "D3(BJ)_dispersion's_part_of_PBE0's_value_kJ_per_mol": 14.5}, "the_broken_bond_in_PBE0-D3(BJ)": {"ligand": "OiPr", "distances_Å": {"P–O": 1.584}, "bond_order": 0.94, "relaxed_force_constant_N_per_m": 507, "ligand's_intrinsic_charge_e": -0.33, "ligand's_Bader_charge_e": -0.74, "electronic_energy_to_part_the_unrelaxed_fragments_kJ_per_mol": 381, "their_relaxation_afterwards_kJ_per_mol": {"the rest": -6, "the ligand": -11}}, "ceilings_on_the_rate": {"method": "A rough ceiling, as no path was searched: the equilibrium constant, times the rate at which the two products would rejoin if every collision of hard spheres 5 Å across did so, and at most kT/h. A barrier to rejoining, a change of spin or the need to line up makes the real rate lower, perhaps by powers of ten. It's the forward rate alone, in the high-pressure limit, so a small molecule at a reactor's pressure can be far slower, and a surface far faster. The rates aren't checked against measurements, and an error of 10 kJ/mol changes one 8-fold at 300 °C. The methods share their entropies, whose error can be tenfold too, and isn't in the spread.", "200 °C": {"log10_of_the_rate_per_s": {"ωB97M-V": -21.6, "PBE0-D3(BJ)": -19.0, "r²SCAN-D4": -18.3, "ωB97M(2)": -22.1, "CCSD(T)": -21.7}, "spread_across_methods_in_powers_of_ten": 3.8, "in_ωB97M-V": {"set_by": "the products' parting", "ΔH_kJ_per_mol": 375, "log10_of_the_prefactor_of_exp(−ΔH/RT)_per_s": 19.8}}, "300 °C": {"log10_of_the_rate_per_s": {"ωB97M-V": -14.3, "PBE0-D3(BJ)": -12.2, "r²SCAN-D4": -11.7, "ωB97M(2)": -14.8, "CCSD(T)": -14.4}, "spread_across_methods_in_powers_of_ten": 3.1, "in_ωB97M-V": {"set_by": "the products' parting", "ΔH_kJ_per_mol": 374, "log10_of_the_prefactor_of_exp(−ΔH/RT)_per_s": 19.8}}, "400 °C": {"log10_of_the_rate_per_s": {"ωB97M-V": -9.2, "PBE0-D3(BJ)": -7.4, "r²SCAN-D4": -7.0, "ωB97M(2)": -9.6, "CCSD(T)": -9.3}, "spread_across_methods_in_powers_of_ten": 2.7, "in_ωB97M-V": {"set_by": "the products' parting", "ΔH_kJ_per_mol": 373, "log10_of_the_prefactor_of_exp(−ΔH/RT)_per_s": 19.7}}}, "species": [{"species": "PCl2(OiPr)", "name": "dichloro(isopropoxy)phosphine", "formula": "C3H7Cl2OP", "spin": "singlet", "starts_relaxed": {"by the learned potential": 32, "by DFT, until clearly higher": 1}, "in_PBE0-D3(BJ)": {"bonds_to_the_centre": [{"ligand": "Cl", "count": 2, "distances_Å": {"P–Cl": 2.083}, "bond_order": 0.86, "relaxed_force_constant_N_per_m": 210, "ligand's_intrinsic_charge_e": -0.3}, {"ligand": "OiPr", "count": 1, "distances_Å": {"P–O": 1.584}, "bond_order": 0.94, "relaxed_force_constant_N_per_m": 507, "ligand's_intrinsic_charge_e": -0.33}], "angles_degrees": {"Cl–P–Cl": [98], "Cl–P–O": [102]}, "centre's_charge_e": {"intrinsic": 0.93, "Bader": 1.88}, "dipole_moment_D": 2.45, "highest_filled_level_eV": -7.87, "orbital_gap_eV": 7.03, "zero_point_energy_kJ_per_mol": 269.7, "entropy_at_298_K_J_per_mol_K": 395, "strongest_harmonic_infrared_bands_[cm⁻¹,km/mol]": [[474, 172], [512, 52], [1028, 381], [1126, 38], [3143, 34]], "atoms_Å": "P 0.000 0.000 0.000; Cl 0.362 1.577 1.312; Cl -1.562 -0.895 1.050; C -1.486 2.944 -1.662; C -1.903 1.603 -1.108; C -3.036 0.959 -1.867; O -0.755 0.715 -1.195; H -1.179 2.846 -2.704; H -2.324 3.641 -1.612; H -0.657 3.358 -1.089; H -2.165 1.699 -0.052; H -3.288 -0.010 -1.438; H -2.762 0.820 -2.914; H -3.920 1.598 -1.824"}}, {"species": "PCl2", "name": "phosphorus dichloride", "formula": "Cl2P", "spin": "doublet", "⟨S²⟩_in_ωB97M-V": 0.753, "starts_relaxed": {"by the learned potential": 8, "by DFT, until clearly higher": 3}, "in_PBE0-D3(BJ)": {"bonds_to_the_centre": [{"ligand": "Cl", "count": 2, "distances_Å": {"P–Cl": 2.034}, "bond_order": 1.05, "relaxed_force_constant_N_per_m": 269, "ligand's_intrinsic_charge_e": -0.21}], "angles_degrees": {"Cl–P–Cl": [102]}, "centre's_charge_e": {"intrinsic": 0.42, "Bader": 1.13}, "centre's_intrinsic_spin_population": 0.84, "dipole_moment_D": 0.57, "highest_filled_level_eV": -6.64, "orbital_gap_eV": 3.46, "zero_point_energy_kJ_per_mol": 7.6, "entropy_at_298_K_J_per_mol_K": 287, "strongest_harmonic_infrared_bands_[cm⁻¹,km/mol]": [[207, 1], [524, 145], [534, 38]], "atoms_Å": "P 0.000 0.000 0.000; Cl -0.631 -0.293 1.912; Cl 1.690 -1.129 -0.078"}}, {"species": "OiPr", "name": "isopropoxyl radical", "formula": "C3H7O", "smiles": "CC(C)[O]", "spin": "doublet", "⟨S²⟩_in_ωB97M-V": 0.754}], "run_times": ["search over shapes, conformers and spins, with the learned potential OrbMol-v2, 3 runs (3 to 14 atoms): 11 to 49 s each on 4 vCPUs (AMD EPYC).", "PBE0-D3(BJ) relaxations and vibrations, in the DFT code (14 atoms): 70 s on 8 vCPUs (AMD EPYC).", "single points in four functionals, with PBE0's charges and bond orders, in the DFT code (14 atoms): 69 s on 8 vCPUs (AMD EPYC).", "PBE0-D3(BJ) relaxations and vibrations, in the DFT code, 2 runs (3 to 11 atoms): 29 to 35 s each on 4 vCPUs (AMD EPYC).", "single points in four functionals, with PBE0's charges and bond orders, in the DFT code, 2 runs (3 to 11 atoms): 11 to 49 s each on 4 vCPUs (AMD EPYC).", "CCSD(T) in a triple-zeta basis, and MP2 in a quadruple-zeta one, in the DFT code (14 atoms): 132 s on 16 vCPUs (AMD EPYC).", "CCSD(T) in a triple-zeta basis, and MP2 in a quadruple-zeta one, in the DFT code (3 atoms): 9 s on 4 vCPUs (AMD EPYC).", "CCSD(T) in a triple-zeta basis, and MP2 in a quadruple-zeta one, in the DFT code (11 atoms): 95 s on 8 vCPUs (AMD EPYC).", "PBE0-D3(BJ) single points of the two unrelaxed fragments, in the DFT code (11 atoms): 12 s on 4 vCPUs (AMD EPYC)."]}